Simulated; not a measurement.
{"formula": "LaMgSn", "space_group": "P6_3/mmc", "property": "Mössbauer parameters", "of": {"nucleus": "119Sn"}, "method": {"name": "r²SCAN", "program": "dft", "known_error": "In our tests its isomer shifts missed 27 measured ones by 0.12 mm/s on average, and its splittings were typically a quarter off, and too large for tin(II)."}, "notes": ["The parameters are for atoms at rest. Velocities are for the γ ray of 23.87 keV. The splitting has the sign of eQVzz, for the excited level's tabulated quadrupole moment Q of −132 mb (Stone, IAEA, INDC(NDS)-0833, 2021).", "The hyperfine field rests on the calculated magnetic order, leaves out its orbital and dipolar parts, and isn't given as a value. At Sb in Pd₂MnSb it was 15% too large (Phys. Rev. C 13, OSTI 7362589).", "The isomer shift is against CaSnO₃ or SnO₂, from the density at the nucleus by a straight line that is fitted to the measured shifts of 27 sites. How well it ranks similar crystals hasn't been tested.", "Spin–orbit coupling is left out, which can move the gradients at and beside Sn. In our tests it moved some heavy elements' by next to nothing, and Bi's in Bi₂Se₃ by over half."], "caution": "Some of these results are doubtful; see the notes after them.", "values": {"sites": {"Sn": {"isomer_shift_mm_per_s": 1.78, "quadrupole_splitting_mm_per_s": -0.29, "Vzz_1e21_V_per_m2": 3.54, "asymmetry": 0, "Vzz_axis": "along c", "contact_hyperfine_field_T": null}}}, "structure": {"cell": {"a": 4.984, "c": 7.768}, "sites": [["La", "2a", 0, 0, 0], ["Mg", "2c", "1/3", "2/3", 0.25], ["Sn", "2d", "1/3", "2/3", 0.75]], "relaxed_in": "r²SCAN", "starting_structure": "a calculated one from the Alexandria database"}, "ground_state": {"method": "r²SCAN", "program": "dft", "energy_above_hull_meV_per_atom": 39, "magnetic_order": "ferromagnetic", "kind_of_order_is_decided_in_this_method": false}, "notes_on_the_results": {"notes": ["The run for the nuclei lost most of the crystal's weak moments, so its values aren't those of the magnetic state.", "At Sn the calculation gives a contact hyperfine field of zero.", "By Löwdin's projections, Sn's valence shell holds 1.47 s and 3.59 p electrons, of which the p orbital along the axis of Vzz holds 1.20 electrons, and the two across it 1.20 each on average. These counts move charge from anions to cations, so they compare only between sites with like neighbours, and to about 0.03 electron. In our tests an imbalance of under 0.2 electron followed the gradient poorly. In a few test crystals an s electron was worth about +3.6 mm/s of shift, and a p electron −0.4.", "The remaining notes are on the crystal's structure and ground state.", "The crystal lies 39 meV per atom above another structure of this formula, one built by analogy with a form of PrMgSn, in space group I4/mmm.", "The magnetic order is undecided, since the lowest states are too close to rank with confidence. DFT often gives a metal weak moments that the real one lacks, so this one's may not be real."]}, "run_times": {"this_property": ["r²SCAN single point with electric field gradients, 2 runs (6 atoms, spin-polarised): 23 s (1,352 k-points) and 37 s (3,179 k-points) on 16 vCPUs (AMD EPYC).", "r²SCAN single point (6 atoms, 700 k-points, spin-polarised): 72 s on 4 vCPUs (Intel Xeon).", "Together these used 21 vCPU-minutes."]}}